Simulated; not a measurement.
{"property": "adsorption energy", "adsorbate": "C2H2", "adsorbate_name": "acetylene", "adsorbate_formula": "C2H2", "surface": "bare α-Al₂O₃(0001)", "series": ["Adsorption of the C2 hydrocarbons on bare α-Al₂O₃(0001), changing the order of the C–C bond", "Adsorption of C2H2 on bare oxides, changing the oxide", "Adsorption of C2H2 on α-Al₂O₃(0001), changing how the surface is ended"], "definition": "The energy of the slab with one adsorbate, less those of the relaxed clean slab and the free adsorbate, so that a negative one means binding. It has no zero-point, thermal or spin–orbit term.", "method": "Plane-wave PAW DFT in our DFT code, with a dipole correction and Gaussian smearing of 0.01 eV, extrapolated to none. r²SCAN+rVV10 relaxed the slabs at a cutoff of 570 eV with the Γ point. rev-vdW-DF2, RPBE-D3, HSE06-D3 and ωB97M-V are self-consistent single points on those structures, at 510 eV (570 for ωB97M-V). D3 is the dftd3 library's, with zero damping for RPBE and Becke–Johnson damping for HSE06. VASP 6.6.1 repeated the main single points at 600 eV, from two starts of the spins and with a free moment. The free adsorbate is in a box, at Γ. Our DFT code's cutoffs are the middle of a smooth edge, and its single points have its search for lower electronic states. The slab's runs have no spin, and that with the adsorbate was tested for a magnetic state.", "slab": "The slab was cut from the bulk crystal, with 4 Al–O₃–Al layers, of which the lowest is held. Its back is bare and relaxed. Its cell has 56 Al and 84 O, and one adsorbate on one side, which is 0.73 per nm².", "search": "The learned potential PET-MAD with D3 proposed poses from 80 starts and 48 further moves. DFT took a few steps in 6 trials, and went on to relax 2. The search was for the whole molecule, and didn't look for its reactions, whose products may lie much lower. Starts were put in contact, so a barrier may lie between the gas and a structure here.", "known_errors": "Against 25 measured energies of small molecules on bare MgO, TiO₂ and ZnO, r²SCAN+rVV10 passed our check. It missed them by 0.12 eV on average (20% of their mean), always binding too strongly, and changes between like cases by 0.08 eV (23%). The other methods' errors in the energies were 9% in rev-vdW-DF2, 17% in RPBE-D3, 24% in HSE06-D3 and 19% in ωB97M-V. In 76 adsorptions of molecules on silicon and, less often, its oxide and nitride, mostly weak ones, the mean differences from our values corrected to CCSD(T) were 8% (0.05 eV) for r²SCAN+rVV10, 10% for rev-vdW-DF2, 12% for ωB97M-V, 15% for RPBE-D3 and 17% for HSE06-D3. In 70 random cases, two searches that were at least as thorough as this one differed by over 0.05 eV in five (by up to 1.2 eV, or about 50%), and in a sixth only one of them found a minimum with the molecule whole. So a lower structure is missed in a few per cent or more. In 25 cases, 1.3 to 2 times the area moved the energy by 0.02 eV on average (1%), and 0.19 at most. In 27 cases on nine crystalline faces, a slab half as thick again moved it by 0.01 eV on average (1%) and 0.08 at most, but on rutile TiO₂(110) the thickness moved it by up to 0.3 eV (12%).", "adsorption_energy_eV": {"r²SCAN+rVV10": -1.08, "rev-vdW-DF2": -0.97, "RPBE-D3": -0.9, "HSE06-D3": -1.19, "ωB97M-V": -0.96, "r²SCAN+rVV10 in VASP": -1.1}, "agreement": "The 5 functionals agree on the sign. They span 0.29 eV, or 27% of r²SCAN+rVV10's value.", "log10_of_the_desorption_rate_per_s": {"about": "Only an estimate, which takes the binding energy for the barrier. Its prefactor of 1e15 per second is assumed, and could be off by two or three powers of ten. Each 0.1 eV of error in the energy is about another, and r²SCAN+rVV10 mostly binds too strongly, so the true rate is probably higher, and may lie outside the range. A reaction may come first.", "150 °C": {"r²SCAN+rVV10": 2, "range_over_the_functionals": [1, 4]}, "300 °C": {"r²SCAN+rVV10": 6, "range_over_the_functionals": [5, 7]}}, "in_r²SCAN+rVV10": {"geometry": {"about": "A bond here is a distance within 0.4 Å of the sum of two covalent radii, or 0.3 Å with H.", "binding": "1 of its C is bonded to 1 Al of the surface; 1 of its C is bonded to 1 O of the surface.", "bonds_to_the_surface": {"adsorbate C (which had bonds to 1 C and 1 H) to surface Al (which had bonds to 3 O)": {"ang": [1.92], "bond_index_ICOBI": [0.69]}, "adsorbate C (which had bonds to 1 C and 1 H) to surface O (which had bonds to 3 Al)": {"ang": [1.46], "bond_index_ICOBI": [0.88]}}, "height_of_its_lowest_C_over_the_outermost_Al_and_O_ang": 1.52, "its_most_changed_bonds_free_and_adsorbed_ang": {"C–C": [[1.198, 1.323]], "C–H": [[1.063, 1.08], [1.062, 1.079]]}, "largest_move_in_the_slab_but_for_H_ang": {"Al": 0.58}, "shortest_distance_to_its_periodic_images_ang": 10.63}, "parts_of_the_energy_eV": {"straining_the_slab": 1.73, "straining_the_adsorbate": 2.19, "joining_the_two_in_those_shapes": -5.0}, "rVV10's_term_within_the_whole_eV": -0.19, "bader_charges_e": {"warning": "Some basins in these runs were ill defined or lay off the nuclei, so these charges are less sure than usual.", "net_on_the_adsorbate's_atoms": -0.22, "at_its_closest_bonds_before_and_after": {"surface Al (which had bonds to 3 O)": [2.55, 2.53], "adsorbate C (which had bonds to 1 C and 1 H)": [-0.16, -0.56], "surface O (which had bonds to 3 Al)": [-1.71, -1.47]}}, "dipole_of_the_free_adsorbate_debye": 0.0, "shift_of_the_vacuum_level_on_adsorption_eV": 0.26, "vibrations": {"about": "Harmonic and unscaled. The slab is fixed but for atoms bonded to the adsorbate (unless 6.5 or more times as heavy as their partner), so some modes are partly the slab's. The zero-point change is with all of it fixed. The adsorbed list has only modes with over 12% of their kinetic energy on the adsorbate. Modes against the surface are rough, and those under 100 cm⁻¹ aren't listed.", "free_per_cm": [3516, 3416, 2059, 767, 765, 632, 631], "adsorbed_per_cm": [3231, 3203, 1577, 1302, 1079, 920, 858, 814, 767, 658, 490, 470, 298, 275, 263, 218, 157], "change_of_zero_point_energy_on_adsorption_eV": 0.15}, "other_relaxed_structures": [{"binding": "1 of its C is bonded to 1 Al of the surface.", "closest_bonds": ["adsorbate C (which had bonds to 1 C and 1 H) to surface Al (which had bonds to 3 O), 2.33 Å"], "energy_from_the_same_zero_eV": -0.86}], "structure": {"about": "In Å, from the slab's nearest atom, with z along the outward normal.", "cell_ang": [[12.576, 0.0, 0.0], [-6.288, 10.891, 0.0], [0.0, 0.0, 28.0]], "adsorbate": ["C -0.79 0.23 2.17", "C 0.23 -0.16 1.43", "H -0.74 0.17 3.25", "H 1.20 -0.59 1.66"], "nearest_atoms_of_the_slab": ["O 0.00 0.00 0.00", "Al -1.74 0.64 0.55", "O 1.64 -2.05 -0.18", "O 2.65 0.66 -0.15", "Al 2.97 -1.00 -0.43", "Al 1.14 1.11 -1.00", "O -0.92 -2.44 -0.14", "Al 0.24 -1.57 -1.32", "O -2.83 -0.46 -0.17", "O 0.74 2.61 -0.11", "O -1.84 2.20 -0.16", "O 1.44 -0.39 -2.23"]}}, "orbital_levels_from_the_vacuum_eV": {"about": "A thin slab's edges differ from a thick crystal's, and may be those of either face. An empty level within 1.2 eV of the vacuum is left out.", "r²SCAN+rVV10": {"clean_slab_over_the_whole_zone": {"highest_filled": -6.63, "lowest_empty": -1.29}, "free_adsorbate": {"highest_filled": -7.4}, "with_the_adsorbate_on_the_mesh": {"highest_filled": -6.26, "lowest_empty": -1.49, "shares_of_those_on_the_adsorbate": [0.7, 0.01]}}, "HSE06": {"clean_slab_over_the_whole_zone": {"highest_filled": -7.37}, "free_adsorbate": {"highest_filled": -8.06}, "with_the_adsorbate_on_the_mesh": {"highest_filled": -6.81, "lowest_empty": -1.4, "shares_of_those_on_the_adsorbate": [0.75, 0.01]}}}, "runs_below": "They are those on the slab with its adsorbate, and any that ran out of memory. The references' had like inputs, and are left out with their warnings. The first steps were stopped after six on purpose, which our DFT code can call a failure.", "run_times": ["search for poses with the learned potential PET-MAD-S 1.6.0 and D3 (144 atoms): 1,323 s on 16 vCPUs (AMD EPYC).", "r²SCAN+rVV10 first steps from several poses in our DFT code, 2 runs (144 atoms): 98 to 226 s each on 8 vCPUs (AMD EPYC).", "r²SCAN+rVV10 relaxation in our DFT code, 2 runs (144 atoms): 60 to 74 s each on 8 vCPUs (AMD EPYC, Intel Xeon).", "r²SCAN+rVV10 forces at displaced structures, for vibrations, in our DFT code (144 atoms): 724 s on 8 vCPUs (AMD EPYC).", "r²SCAN+rVV10 single point in our DFT code, 2 runs (144 atoms): 294 to 347 s each on 8 vCPUs (AMD EPYC).", "rev-vdW-DF2 and RPBE single points in our DFT code (144 atoms): 37 s on 8 vCPUs (AMD EPYC).", "HSE06 single point in our DFT code (144 atoms): 12 s on one H200.", "ωB97M-V single point in our DFT code (144 atoms): 17 s on one H200."]}